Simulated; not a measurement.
{"material": "Cu(111) on V-ended SrVO₃(001) (cubic perovskite structure)", "family": "metal films on metallic oxides", "design": {"metal": "Cu(111)", "substrate": "SrVO3(001):V"}, "interface": "Cu(111) on V-ended SrVO₃(001) (cubic perovskite structure)", "metal_structure": "fcc", "model": "A clean film on a clean face, at 0 K. It is strained to a common cell with at least six of its atoms to a layer, and never to a smaller one or a multiple of that, even where the two lattices match, so it usually meets the face at many different sites. The work of adhesion is the work to part them, or twice the metal's surface energy if that is less. The contact angle follows from it by the Young–Dupré equation.", "method": "r²SCAN+rVV10 with PAW at 450 eV, in the DFT code. The learned potential PET-MAD searched for the face's reconstruction and the film's placing, and DFT relaxed the lowest that it found, with the ceramic's lower half held and the film's outer layers rigid. There is no dipole correction. Each material's crystal and surface energy, and an insulator's band edges, were calculated once beforehand, and aren't among this design's timed runs.", "check_against_measurements": {"summary": "No measurement of wetting was found for these crystals, so the values are unchecked. On insulating oxides and halides, the same method's changes were 0.73 J/m² off, against 0.84 for predicting none.", "properties": {}}, "warnings": ["This face's ending names its highest atoms, or an ionic crystal's highest cation, which needn't make up its whole outer plane."], "caution": "Some of these results are doubtful; see the notes after them.", "work_of_adhesion_J_per_m2": 1.31, "work_to_part_J_per_m2": 1.31, "work_to_part_before_sides_relax_J_per_m2": 1.53, "work_to_part_by_PET_MAD_J_per_m2": 0.89, "given_back_as_sides_relax_J_per_m2": {"film": 0.13, "ceramic": 0.09}, "contact_angle_degrees": 107, "metal_surface_energy_J_per_m2": 1.85, "ceramic_surface_energy_mean_of_both_faces_J_per_m2": 1.51, "first_layer_above_highest_ceramic_atom_angstrom": 2.16, "first_layer_to_nearest_ceramic_atom": {"Cu–Sr": {"least_angstrom": 4.2, "mean_angstrom": 4.41, "film_atoms": 15, "film_atoms_near_the_least": 10, "near_means_within_angstrom": 0.35}, "Cu–O": {"least_angstrom": 2.05, "mean_angstrom": 2.43, "film_atoms": 15, "film_atoms_near_the_least": 7, "near_means_within_angstrom": 0.35}, "Cu–V": {"least_angstrom": 2.53, "mean_angstrom": 2.81, "film_atoms": 15, "film_atoms_near_the_least": 11, "near_means_within_angstrom": 0.35}}, "in_the_top_angstrom_of_a_cell_of_the_bare_face": "2 O and 1 V", "area_angstrom2": 87.5, "film_principal_strains": [0.0505, 0.0108], "angle_as_laid_between_film_shortest_in_plane_bond_and_face_shortest_repeat_degrees": 0.0, "k_mesh": [4, 2, 1], "crystals": ["SrVO₃ is indexed in Pm-3m, with a = 3.818 Å, as DFT relaxed it. It started from the Crystallography Open Database's entry 1512117, which PET-MAD relaxed first."], "structure_relaxed_by_PET_MAD": {"cell_angstrom": [[-7.636, 0.0, 0.0], [-3.818, -11.453, 0.0], [0.0, 0.0, 28.932]], "elements": ["Sr", "Sr", "Sr", "Sr", "Sr", "Sr", "O", "O", "O", "O", "O", "O", "V", "V", "V", "V", "V", "V", "O", "O", "O", "O", "O", "O", "O", "O", "O", "O", "O", "O", "Sr", "Sr", "Sr", "Sr", "Sr", "Sr", "O", "O", "O", "O", "O", "O", "V", "V", "V", "V", "V", "V", "O", "O", "O", "O", "O", "O", "O", "O", "O", "O", "O", "O", "Sr", "Sr", "Sr", "Sr", "Sr", "Sr", "O", "O", "O", "O", "O", "O", "V", "V", "V", "V", "V", "V", "O", "O", "O", "O", "O", "O", "O", "O", "O", "O", "O", "O", "Cu", "Cu", "Cu", "Cu", "Cu", "Cu", "Cu", "Cu", "Cu", "Cu", "Cu", "Cu", "Cu", "Cu", "Cu", "Cu", "Cu", "Cu", "Cu", "Cu", "Cu", "Cu", "Cu", "Cu", "Cu", "Cu", "Cu", "Cu", "Cu", "Cu", "Cu", "Cu", "Cu", "Cu", "Cu", "Cu", "Cu", "Cu", "Cu", "Cu", "Cu", "Cu", "Cu", "Cu", "Cu", "Cu", "Cu", "Cu", "Cu", "Cu", "Cu", "Cu", "Cu", "Cu", "Cu", "Cu", "Cu", "Cu", "Cu", "Cu"], "positions_angstrom": [[-7.636, -7.636, 5.658], [-7.636, -3.818, 5.658], [-3.818, -7.636, 5.658], [-3.818, -3.818, 5.658], [-7.636, -11.453, 5.658], [-3.818, -11.453, 5.658], [-5.726, -5.727, 5.5], [-5.726, -1.909, 5.5], [-9.544, -5.727, 5.5], [-1.909, -1.909, 5.5], [-5.726, -9.544, 5.5], [-9.544, -9.544, 5.5], [-5.726, -5.726, 7.398], [-5.726, -1.909, 7.398], [-9.544, -5.726, 7.398], [-1.908, -1.909, 7.398], [-5.726, -9.544, 7.398], [-9.544, -9.544, 7.398], [-7.636, -5.727, 7.411], [-7.636, -1.909, 7.411], [-3.818, -5.727, 7.411], [-3.818, -1.909, 7.411], [-7.636, -9.544, 7.411], [-3.818, -9.544, 7.411], [-5.726, -7.636, 7.411], [-5.726, -3.818, 7.411], [-9.544, -7.636, 7.411], [-1.908, -3.818, 7.411], [-1.908, 0.0, 7.411], [-5.726, 0.0, 7.411], [-7.636, -7.636, 9.326], [-7.636, -3.818, 9.326], [-3.818, -7.636, 9.326], [-3.818, -3.818, 9.326], [-3.818, 0.0, 9.326], [0.0, 0.0, 9.326], [-5.727, -5.727, 9.326], [-5.727, -1.909, 9.326], [-1.909, -5.727, 9.326], [-1.909, -1.909, 9.326], [-5.727, -9.545, 9.326], [-9.545, -9.545, 9.326], [-5.728, -5.726, 11.251], [-5.732, -1.916, 11.242], [-1.912, -5.727, 11.25], [-1.91, -1.916, 11.242], [-5.731, -9.538, 11.241], [-9.546, -9.538, 11.241], [-7.637, -5.726, 11.262], [-7.637, -1.915, 11.234], [-3.82, -5.727, 11.262], [-3.82, -1.913, 11.254], [-7.637, -9.54, 11.233], [-3.82, -9.54, 11.253], [-5.727, -7.629, 11.249], [-5.727, -3.824, 11.248], [-9.546, -7.629, 11.247], [-1.912, -3.824, 11.248], [-1.91, 0.0, 11.252], [-5.729, 0.0, 11.252], [-7.64, -7.636, 13.198], [-7.64, -3.82, 13.201], [-3.828, -7.628, 13.218], [-3.826, -3.828, 13.22], [-7.642, -11.461, 13.166], [-11.46, -11.448, 13.168], [-5.729, -5.725, 13.207], [-5.754, -1.935, 13.163], [-9.544, -5.726, 13.201], [-1.889, -1.931, 13.161], [-5.753, -9.521, 13.162], [-9.524, -9.521, 13.159], [-5.755, -5.731, 15.079], [-5.731, -1.879, 15.02], [-9.549, -5.732, 15.068], [-1.923, -1.884, 15.018], [-5.737, -9.58, 15.02], [-9.559, -9.576, 15.015], [-7.641, -5.731, 15.154], [-7.642, -1.816, 15.141], [-3.809, -5.726, 15.132], [-3.822, -1.93, 15.048], [-7.641, -9.626, 15.137], [-3.819, -9.535, 15.046], [-5.784, -7.654, 15.159], [-5.792, -3.798, 15.164], [-9.497, -7.658, 15.154], [-1.854, -3.794, 15.156], [-5.74, -11.452, 15.026], [-9.544, -11.455, 15.024], [-13.951, -3.509, 17.23], [-9.032, -3.52, 17.224], [-15.313, -5.734, 17.248], [-11.491, -3.301, 17.383], [-10.297, -5.702, 17.516], [-9.04, -7.926, 17.225], [-12.729, -5.703, 17.539], [-11.499, -8.059, 17.38], [-10.233, -10.324, 17.457], [-13.953, -7.933, 17.234], [-12.754, -10.328, 17.463], [-7.67, -1.285, 17.197], [-15.309, -10.167, 17.201], [-10.215, -1.07, 17.446], [-12.765, -1.064, 17.454], [-14.061, -1.972, 19.318], [-8.935, -1.975, 19.315], [-7.679, -4.224, 19.274], [-11.496, -1.905, 19.408], [-10.229, -4.188, 19.387], [-8.931, -6.518, 19.346], [-12.765, -4.181, 19.392], [-11.503, -6.572, 19.44], [-10.213, -8.796, 19.366], [-14.082, -6.524, 19.359], [-12.793, -8.797, 19.368], [-11.499, -11.192, 19.37], [-15.323, -8.754, 19.264], [-14.087, -11.05, 19.381], [-16.553, -11.047, 19.384], [-6.414, -0.446, 21.376], [-8.959, -0.446, 21.376], [-7.686, -2.737, 21.376], [-11.504, -0.446, 21.376], [-10.231, -2.737, 21.376], [-8.959, -5.028, 21.376], [-12.776, -2.737, 21.376], [-11.504, -5.028, 21.376], [-10.231, -7.318, 21.376], [-14.049, -5.028, 21.376], [-12.776, -7.318, 21.376], [-11.504, -9.609, 21.376], [-15.322, -7.318, 21.376], [-14.049, -9.609, 21.376], [-16.594, -9.609, 21.376], [-14.049, -3.5, 23.432], [-8.959, -3.5, 23.432], [-15.322, -5.791, 23.432], [-11.504, -3.5, 23.432], [-10.231, -5.791, 23.432], [-8.959, -8.082, 23.432], [-12.777, -5.791, 23.432], [-11.504, -8.082, 23.432], [-10.231, -10.372, 23.432], [-14.049, -8.082, 23.432], [-12.777, -10.372, 23.432], [-7.686, -1.21, 23.432], [-15.322, -10.372, 23.432], [-10.231, -1.21, 23.432], [-12.777, -1.21, 23.432]]}, "structure_relaxed_by_DFT": {"cell_angstrom": [[-7.636, 0.0, 0.0], [-3.818, -11.453, 0.0], [0.0, 0.0, 28.932]], "elements": ["Sr", "Sr", "Sr", "Sr", "Sr", "Sr", "O", "O", "O", "O", "O", "O", "V", "V", "V", "V", "V", "V", "O", "O", "O", "O", "O", "O", "O", "O", "O", "O", "O", "O", "Sr", "Sr", "Sr", "Sr", "Sr", "Sr", "O", "O", "O", "O", "O", "O", "V", "V", "V", "V", "V", "V", "O", "O", "O", "O", "O", "O", "O", "O", "O", "O", "O", "O", "Sr", "Sr", "Sr", "Sr", "Sr", "Sr", "O", "O", "O", "O", "O", "O", "V", "V", "V", "V", "V", "V", "O", "O", "O", "O", "O", "O", "O", "O", "O", "O", "O", "O", "Cu", "Cu", "Cu", "Cu", "Cu", "Cu", "Cu", "Cu", "Cu", "Cu", "Cu", "Cu", "Cu", "Cu", "Cu", "Cu", "Cu", "Cu", "Cu", "Cu", "Cu", "Cu", "Cu", "Cu", "Cu", "Cu", "Cu", "Cu", "Cu", "Cu", "Cu", "Cu", "Cu", "Cu", "Cu", "Cu", "Cu", "Cu", "Cu", "Cu", "Cu", "Cu", "Cu", "Cu", "Cu", "Cu", "Cu", "Cu", "Cu", "Cu", "Cu", "Cu", "Cu", "Cu", "Cu", "Cu", "Cu", "Cu", "Cu", "Cu"], "positions_angstrom": [[-7.636, -7.636, 5.658], [-7.636, -3.818, 5.658], [-3.818, -7.636, 5.658], [-3.818, -3.818, 5.658], [-7.636, -11.453, 5.658], [-3.818, -11.453, 5.658], [-5.726, -5.727, 5.5], [-5.726, -1.909, 5.5], [-9.544, -5.727, 5.5], [-1.909, -1.909, 5.5], [-5.726, -9.544, 5.5], [-9.544, -9.544, 5.5], [-5.726, -5.726, 7.398], [-5.726, -1.909, 7.398], [-9.544, -5.726, 7.398], [-1.908, -1.909, 7.398], [-5.726, -9.544, 7.398], [-9.544, -9.544, 7.398], [-7.636, -5.727, 7.411], [-7.636, -1.909, 7.411], [-3.818, -5.727, 7.411], [-3.818, -1.909, 7.411], [-7.636, -9.544, 7.411], [-3.818, -9.544, 7.411], [-5.726, -7.636, 7.411], [-5.726, -3.818, 7.411], [-9.544, -7.636, 7.411], [-1.908, -3.818, 7.411], [-1.908, 0.0, 7.411], [-5.726, 0.0, 7.411], [-7.636, -7.636, 9.326], [-7.636, -3.818, 9.326], [-3.818, -7.636, 9.326], [-3.818, -3.818, 9.326], [-3.818, 0.0, 9.326], [0.0, 0.0, 9.326], [-5.727, -5.727, 9.326], [-5.727, -1.909, 9.326], [-1.909, -5.727, 9.326], [-1.909, -1.909, 9.326], [-5.727, -9.545, 9.326], [-9.545, -9.545, 9.326], [-5.728, -5.728, 11.241], [-5.731, -1.916, 11.231], [-1.909, -5.728, 11.238], [-1.908, -1.916, 11.231], [-5.731, -9.541, 11.232], [-9.543, -9.541, 11.231], [-7.637, -5.728, 11.254], [-7.638, -1.916, 11.229], [-3.818, -5.729, 11.259], [-3.82, -1.915, 11.254], [-7.637, -9.542, 11.229], [-3.819, -9.541, 11.254], [-5.728, -7.632, 11.248], [-5.727, -3.824, 11.246], [-9.547, -7.633, 11.246], [-1.912, -3.824, 11.245], [-1.91, -0.001, 11.249], [-5.729, -0.002, 11.249], [-7.64, -7.637, 13.193], [-7.639, -3.825, 13.196], [-3.822, -7.632, 13.19], [-3.822, -3.832, 13.191], [-7.64, -11.462, 13.163], [-11.457, -11.454, 13.164], [-5.734, -5.726, 13.185], [-5.757, -1.934, 13.146], [-9.538, -5.726, 13.182], [-1.885, -1.933, 13.145], [-5.756, -9.526, 13.147], [-9.52, -9.528, 13.146], [-5.74, -5.738, 15.052], [-5.723, -1.892, 14.993], [-9.552, -5.736, 15.044], [-1.92, -1.888, 14.992], [-5.727, -9.576, 14.995], [-9.557, -9.579, 14.993], [-7.642, -5.737, 15.143], [-7.644, -1.818, 15.126], [-3.818, -5.727, 15.093], [-3.823, -1.939, 15.018], [-7.643, -9.631, 15.128], [-3.822, -9.541, 15.019], [-5.785, -7.661, 15.143], [-5.797, -3.796, 15.15], [-9.503, -7.662, 15.138], [-1.855, -3.797, 15.144], [-5.742, -11.458, 15.019], [-9.543, -11.461, 15.02], [-13.944, -3.509, 17.179], [-9.047, -3.517, 17.175], [-15.313, -5.737, 17.193], [-11.5, -3.3, 17.374], [-10.289, -5.704, 17.48], [-9.051, -7.921, 17.181], [-12.727, -5.7, 17.502], [-11.501, -8.058, 17.37], [-10.237, -10.309, 17.415], [-13.943, -7.925, 17.184], [-12.759, -10.318, 17.422], [-7.674, -1.308, 17.161], [-15.312, -10.149, 17.164], [-10.224, -1.066, 17.402], [-12.77, -1.052, 17.411], [-14.055, -1.979, 19.257], [-8.938, -1.981, 19.254], [-7.676, -4.223, 19.213], [-11.496, -1.891, 19.356], [-10.228, -4.185, 19.333], [-8.924, -6.52, 19.289], [-12.764, -4.18, 19.339], [-11.499, -6.564, 19.381], [-10.204, -8.794, 19.317], [-14.079, -6.527, 19.3], [-12.792, -8.8, 19.319], [-11.496, -11.199, 19.301], [-15.315, -8.748, 19.213], [-14.082, -11.051, 19.323], [-16.549, -11.041, 19.324], [-6.409, -0.444, 21.311], [-8.954, -0.444, 21.311], [-7.682, -2.735, 21.311], [-11.499, -0.444, 21.311], [-10.227, -2.735, 21.311], [-8.954, -5.026, 21.311], [-12.772, -2.735, 21.311], [-11.499, -5.026, 21.311], [-10.227, -7.316, 21.311], [-14.045, -5.026, 21.311], [-12.772, -7.316, 21.311], [-11.499, -9.607, 21.311], [-15.317, -7.316, 21.311], [-14.045, -9.607, 21.311], [-16.59, -9.607, 21.311], [-14.045, -3.499, 23.366], [-8.954, -3.499, 23.366], [-15.317, -5.789, 23.366], [-11.499, -3.499, 23.366], [-10.227, -5.789, 23.366], [-8.954, -8.08, 23.366], [-12.772, -5.789, 23.366], [-11.499, -8.08, 23.366], [-10.227, -10.371, 23.366], [-14.045, -8.08, 23.366], [-12.772, -10.371, 23.366], [-7.682, -1.208, 23.366], [-15.317, -10.371, 23.366], [-10.227, -1.208, 23.366], [-12.772, -1.208, 23.366]]}, "notes_on_the_results": {"known_limit": "The work to part is the strained film's, while the metal's surface energy is the unstrained one. The contact angle, the cap on the work of adhesion and any interface energy therefore mix the two, and may be biased where the strain changes the film's area by over 5%, as it does in this cell. The size of that bias wasn't calculated. There is no Hubbard U, and no spin unless the metal is a magnet, so the oxide's metal ions at the cut face may be poorly described. "}, "run_times": ["search of a film's placings with PET-MAD (150 atoms): 137 s on 16 vCPUs (AMD EPYC).", "r²SCAN+rVV10 relaxation of a slab, 5 runs (60 to 150 atoms): 58 to 867 s each on 16 vCPUs (AMD EPYC, Intel Xeon)."]}